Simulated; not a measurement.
{"material": "amorphous Zr₀.₆Si₀.₄O₁.₄₅N₀.₃₆ on 4H-SiC", "family": "amorphous insulators on GaN and silicon carbide", "design": {"channel": "4H-SiC", "host": "Zr", "guest": "Si", "share": 0.4, "nitrogen": 0.2}, "what": "one periodic stack of amorphous Zr₀.₆Si₀.₄O₁.₄₅N₀.₃₆ and 4H-SiC(0001), with two interfaces", "formula": "Zr21C120H24N14O61Si134", "method": "Quenched from the melt with the learned potential PET-MAD, and partly relaxed in r²SCAN with the channel's inner planes held. The barriers use this stack's line-up, HSE06 edges for the channel, and dielectric-dependent PBE0 edges for the vibrating glass. The channel is two mirrored halves, whose backs are capped with hydrogen and face each other across a gap.", "check_against_measurements": {"summary": "Barriers for holes were compared with 18 photoemission values from three groups, mostly of simple oxides on GaN. A change of insulator within one group's values was 0.63 eV off, against 1.03 eV for predicting no change, but among the metal oxides alone it was hardly better than predicting no change. Barriers for electrons failed the same check (1.6 eV off, no better than no change), and oxynitrides, the interface's own dipole and the other properties are unchecked.", "properties": {"barrier for holes": {"bar": "missed, with an error in a change of 0.63 eV, where 0.5 was allowed and predicting no change gives 1.03", "least_change_taken_as_resolved": "0.65 eV"}}, "failed": {"barrier for electrons": "an error in a change of 1.63 eV, against a bar of 0.50 and 1.60 for predicting no change"}}, "known_limit": "Against 12 measured cases on GaN and SiC, ten of this method's conduction edges were within about 0.8 eV, as often high as low. MgO's was about 3 eV too low, and that of an oxide of Al and Ti 1.5 eV too high. So a change in the barrier for electrons between insulators was no better than predicting none.", "caveats": ["By our own rule, a cell is partly crystallised if its cations' strongest Bragg peak is over half a perfect crystal's. Glassy ones have 0.15 to 0.4 of it, and some lie between.", "The hybrid's gaps of these glasses can miss those of real films by about 2 eV either way. Silica's is 9.9 eV against a measured 8.9 (Afanas'ev and Stesmans, 2000), and MgO's barriers on GaN are 2.3 eV for holes and 0.1 for electrons, against a measured 1.2 and 2.8 (Supardan and colleagues, 2019)."], "quench_ps": 13.8, "partly_crystallised": false, "strongest_bragg_peak_of_the_cations": 0.317, "barriers_ev": {"electrons": 0.872, "holes": 1.397}, "r2scan_gap_at_one_k_point_ev": 1.953, "largest_force_left_ev_angstrom": 0.108, "structure_from_learned_potential": {"lattice_angstrom": [[9.228, 5.328, 0.0], [-9.228, 5.328, 0.0], [0.0, 0.0, 44.75]], "sites_fractional": [["Si", 0.9893, 0.4993, 0.6148], ["Si", 0.1583, 0.8257, 0.6124], ["Si", 0.9983, 0.0021, 0.6047], ["Si", 0.1663, 0.3419, 0.6122], ["Si", 0.331, 0.6654, 0.6126], ["Si", 0.3327, 0.1769, 0.6112], ["Si", 0.4978, 0.5042, 0.614], ["Si", 0.6622, 0.8322, 0.6116], ["Si", 0.4859, 0.9948, 0.6154], ["Si", 0.6615, 0.3326, 0.6129], ["Si", 0.8242, 0.6635, 0.6123], ["Si", 0.8347, 0.1694, 0.614], ["C", 0.1614, 0.6634, 0.5992], ["C", 0.324, 0.9992, 0.5995], ["C", 0.1626, 0.1708, 0.5975], ["C", 0.3332, 0.5025, 0.5976], ["C", 0.4966, 0.8356, 0.5991], ["C", 0.5001, 0.3383, 0.5978], ["C", 0.6633, 0.6678, 0.5975], ["C", 0.8301, 0.001, 0.5985], ["C", 0.6611, 0.1619, 0.6009], ["C", 0.8277, 0.5001, 0.5981], ["C", 0.9954, 0.8315, 0.5988], ["C", 0.9961, 0.3362, 0.5992], ["Si", 0.1657, 0.6656, 0.5566], ["Si", 0.3323, 0.9996, 0.5566], ["Si", 0.1665, 0.1681, 0.5551], ["Si", 0.3338, 0.5008, 0.5561], ["Si", 0.4992, 0.8338, 0.5566], ["Si", 0.5008, 0.335, 0.5562], ["Si", 0.6653, 0.6656, 0.556], ["Si", 0.8322, 0.0004, 0.5554], ["Si", 0.6654, 0.1655, 0.5574], ["Si", 0.8319, 0.4996, 0.5563], ["Si", 0.9993, 0.8323, 0.5554], ["Si", 0.9991, 0.3347, 0.5567], ["C", 0.1667, 0.5, 0.5422], ["C", 0.3333, 0.8333, 0.5422], ["C", 0.1667, 1.0, 0.5422], ["C", 0.3333, 0.3333, 0.5422], ["C", 0.5, 0.6667, 0.5422], ["C", 0.5, 0.1667, 0.5422], ["C", 0.6667, 0.5, 0.5422], ["C", 0.8333, 0.8333, 0.5422], ["C", 0.6667, 1.0, 0.5422], ["C", 0.8333, 0.3333, 0.5422], ["C", 0.0, 0.6667, 0.5422], ["C", 0.0, 0.1667, 0.5422], ["Si", 0.1667, 0.5, 0.4999], ["Si", 0.3333, 0.8333, 0.4999], ["Si", 0.1667, 1.0, 0.4999], ["Si", 0.3333, 0.3333, 0.4999], ["Si", 0.5, 0.6667, 0.4999], ["Si", 0.5, 0.1667, 0.4999], ["Si", 0.6667, 0.5, 0.4999], ["Si", 0.8333, 0.8333, 0.4999], ["Si", 0.6667, 1.0, 0.4999], ["Si", 0.8333, 0.3333, 0.4999], ["Si", 0.0, 0.6667, 0.4999], ["Si", 0.0, 0.1667, 0.4999], ["C", 0.1667, 0.6667, 0.4858], ["C", 0.3333, 0.0, 0.4858], ["C", 0.1667, 0.1667, 0.4858], ["C", 0.3333, 0.5, 0.4858], ["C", 0.5, 0.8333, 0.4858], ["C", 0.5, 0.3333, 0.4858], ["C", 0.6667, 0.6667, 0.4858], ["C", 0.8333, 0.0, 0.4858], ["C", 0.6667, 0.1667, 0.4858], ["C", 0.8333, 0.5, 0.4858], ["C", 0.0, 0.8333, 0.4858], ["C", 0.0, 0.3333, 0.4858], ["Si", 0.1667, 0.6667, 0.4436], ["Si", 0.3333, 0.0, 0.4436], ["Si", 0.1667, 0.1667, 0.4436], ["Si", 0.3333, 0.5, 0.4436], ["Si", 0.5, 0.8333, 0.4436], ["Si", 0.5, 0.3333, 0.4436], ["Si", 0.6667, 0.6667, 0.4436], ["Si", 0.8333, 0.0, 0.4436], ["Si", 0.6667, 0.1667, 0.4436], ["Si", 0.8333, 0.5, 0.4436], ["Si", 0.0, 0.8333, 0.4436], ["Si", 0.0, 0.3333, 0.4436], ["C", 1.0, 0.5, 0.4296], ["C", 0.1667, 0.8333, 0.4296], ["C", 0.0, 0.0, 0.4296], ["C", 0.1667, 0.3333, 0.4296], ["C", 0.3333, 0.6667, 0.4296], ["C", 0.3333, 0.1667, 0.4296], ["C", 0.5, 0.5, 0.4296], ["C", 0.6667, 0.8333, 0.4296], ["C", 0.5, 1.0, 0.4296], ["C", 0.6667, 0.3333, 0.4296], ["C", 0.8333, 0.6667, 0.4296], ["C", 0.8333, 0.1667, 0.4296], ["Si", 1.0, 0.5, 0.3873], ["Si", 0.1667, 0.8333, 0.3873], ["Si", 0.0, 0.0, 0.3873], ["Si", 0.1667, 0.3333, 0.3873], ["Si", 0.3333, 0.6667, 0.3873], ["Si", 0.3333, 0.1667, 0.3873], ["Si", 0.5, 0.5, 0.3873], ["Si", 0.6667, 0.8333, 0.3873], ["Si", 0.5, 1.0, 0.3873], ["Si", 0.6667, 0.3333, 0.3873], ["Si", 0.8333, 0.6667, 0.3873], ["Si", 0.8333, 0.1667, 0.3873], ["C", 0.1667, 0.6667, 0.3732], ["C", 0.3333, 0.0, 0.3732], ["C", 0.1667, 0.1667, 0.3732], ["C", 0.3333, 0.5, 0.3732], ["C", 0.5, 0.8333, 0.3732], ["C", 0.5, 0.3333, 0.3732], ["C", 0.6667, 0.6667, 0.3732], ["C", 0.8333, 0.0, 0.3732], ["C", 0.6667, 0.1667, 0.3732], ["C", 0.8333, 0.5, 0.3732], ["C", 0.0, 0.8333, 0.3732], ["C", 0.0, 0.3333, 0.3732], ["H", 0.1667, 0.6667, 0.3493], ["H", 0.3333, 0.0, 0.3493], ["H", 0.1667, 0.1667, 0.3493], ["H", 0.3333, 0.5, 0.3493], ["H", 0.5, 0.8333, 0.3493], ["H", 0.5, 0.3333, 0.3493], ["H", 0.6667, 0.6667, 0.3493], ["H", 0.8333, 0.0, 0.3493], ["H", 0.6667, 0.1667, 0.3493], ["H", 0.8333, 0.5, 0.3493], ["H", 0.0, 0.8333, 0.3493], ["H", 0.0, 0.3333, 0.3493], ["Si", 0.0026, 0.5054, 0.9985], ["Si", 0.1676, 0.8406, 0.0008], ["Si", 0.0049, 0.0065, 0.0017], ["Si", 0.1694, 0.3396, 0.0008], ["Si", 0.3368, 0.6708, 0.0006], ["Si", 0.3367, 0.1713, 0.0024], ["Si", 0.499, 0.5013, 0.9991], ["Si", 0.6715, 0.8385, 0.9977], ["Si", 0.5014, 0.0016, 0.0004], ["Si", 0.6682, 0.3363, 0.9988], ["Si", 0.833, 0.6684, 0.0], ["Si", 0.8403, 0.1746, 0.9974], ["C", 0.1685, 0.6728, 0.0132], ["C", 0.3352, 0.0027, 0.0147], ["C", 0.1697, 0.1719, 0.0151], ["C", 0.336, 0.5036, 0.0145], ["C", 0.505, 0.8371, 0.0138], ["C", 0.5033, 0.3376, 0.0138], ["C", 0.6664, 0.6694, 0.0129], ["C", 0.8367, 0.0054, 0.0127], ["C", 0.6702, 0.1703, 0.0129], ["C", 0.8343, 0.502, 0.0135], ["C", 0.9999, 0.8364, 0.0145], ["C", 0.002, 0.339, 0.0138], ["Si", 0.1667, 0.6676, 0.0559], ["Si", 0.3336, 0.9999, 0.0567], ["Si", 0.1669, 0.1677, 0.0569], ["Si", 0.334, 0.5006, 0.0564], ["Si", 0.5014, 0.834, 0.056], ["Si", 0.501, 0.3345, 0.0562], ["Si", 0.6662, 0.6672, 0.0556], ["Si", 0.8335, 0.001, 0.0557], ["Si", 0.6679, 0.1677, 0.0556], ["Si", 0.8334, 0.4998, 0.0558], ["Si", 0.9997, 0.8335, 0.0566], ["Si", 0.9997, 0.3342, 0.0559], ["C", 0.1667, 0.5, 0.0702], ["C", 0.3333, 0.8333, 0.0702], ["C", 0.1667, 1.0, 0.0702], ["C", 0.3333, 0.3333, 0.0702], ["C", 0.5, 0.6667, 0.0702], ["C", 0.5, 0.1667, 0.0702], ["C", 0.6667, 0.5, 0.0702], ["C", 0.8333, 0.8333, 0.0702], ["C", 0.6667, 1.0, 0.0702], ["C", 0.8333, 0.3333, 0.0702], ["C", 0.0, 0.6667, 0.0702], ["C", 0.0, 0.1667, 0.0702], ["Si", 0.1667, 0.5, 0.1125], ["Si", 0.3333, 0.8333, 0.1125], ["Si", 0.1667, 1.0, 0.1125], ["Si", 0.3333, 0.3333, 0.1125], ["Si", 0.5, 0.6667, 0.1125], ["Si", 0.5, 0.1667, 0.1125], ["Si", 0.6667, 0.5, 0.1125], ["Si", 0.8333, 0.8333, 0.1125], ["Si", 0.6667, 1.0, 0.1125], ["Si", 0.8333, 0.3333, 0.1125], ["Si", 0.0, 0.6667, 0.1125], ["Si", 0.0, 0.1667, 0.1125], ["C", 0.1667, 0.6667, 0.1266], ["C", 0.3333, 0.0, 0.1266], ["C", 0.1667, 0.1667, 0.1266], ["C", 0.3333, 0.5, 0.1266], ["C", 0.5, 0.8333, 0.1266], ["C", 0.5, 0.3333, 0.1266], ["C", 0.6667, 0.6667, 0.1266], ["C", 0.8333, 0.0, 0.1266], ["C", 0.6667, 0.1667, 0.1266], ["C", 0.8333, 0.5, 0.1266], ["C", 0.0, 0.8333, 0.1266], ["C", 0.0, 0.3333, 0.1266], ["Si", 0.1667, 0.6667, 0.1688], ["Si", 0.3333, 0.0, 0.1688], ["Si", 0.1667, 0.1667, 0.1688], ["Si", 0.3333, 0.5, 0.1688], ["Si", 0.5, 0.8333, 0.1688], ["Si", 0.5, 0.3333, 0.1688], ["Si", 0.6667, 0.6667, 0.1688], ["Si", 0.8333, 0.0, 0.1688], ["Si", 0.6667, 0.1667, 0.1688], ["Si", 0.8333, 0.5, 0.1688], ["Si", 0.0, 0.8333, 0.1688], ["Si", 0.0, 0.3333, 0.1688], ["C", 1.0, 0.5, 0.1827], ["C", 0.1667, 0.8333, 0.1827], ["C", 0.0, 0.0, 0.1827], ["C", 0.1667, 0.3333, 0.1827], ["C", 0.3333, 0.6667, 0.1827], ["C", 0.3333, 0.1667, 0.1827], ["C", 0.5, 0.5, 0.1827], ["C", 0.6667, 0.8333, 0.1827], ["C", 0.5, 1.0, 0.1827], ["C", 0.6667, 0.3333, 0.1827], ["C", 0.8333, 0.6667, 0.1827], ["C", 0.8333, 0.1667, 0.1827], ["Si", 1.0, 0.5, 0.2251], ["Si", 0.1667, 0.8333, 0.2251], ["Si", 0.0, 0.0, 0.2251], ["Si", 0.1667, 0.3333, 0.2251], ["Si", 0.3333, 0.6667, 0.2251], ["Si", 0.3333, 0.1667, 0.2251], ["Si", 0.5, 0.5, 0.2251], ["Si", 0.6667, 0.8333, 0.2251], ["Si", 0.5, 1.0, 0.2251], ["Si", 0.6667, 0.3333, 0.2251], ["Si", 0.8333, 0.6667, 0.2251], ["Si", 0.8333, 0.1667, 0.2251], ["C", 0.1667, 0.6667, 0.2392], ["C", 0.3333, 0.0, 0.2392], ["C", 0.1667, 0.1667, 0.2392], ["C", 0.3333, 0.5, 0.2392], ["C", 0.5, 0.8333, 0.2392], ["C", 0.5, 0.3333, 0.2392], ["C", 0.6667, 0.6667, 0.2392], ["C", 0.8333, 0.0, 0.2392], ["C", 0.6667, 0.1667, 0.2392], ["C", 0.8333, 0.5, 0.2392], ["C", 0.0, 0.8333, 0.2392], ["C", 0.0, 0.3333, 0.2392], ["H", 0.1667, 0.6667, 0.2631], ["H", 0.3333, 0.0, 0.2631], ["H", 0.1667, 0.1667, 0.2631], ["H", 0.3333, 0.5, 0.2631], ["H", 0.5, 0.8333, 0.2631], ["H", 0.5, 0.3333, 0.2631], ["H", 0.6667, 0.6667, 0.2631], ["H", 0.8333, 0.0, 0.2631], ["H", 0.6667, 0.1667, 0.2631], ["H", 0.8333, 0.5, 0.2631], ["H", 0.0, 0.8333, 0.2631], ["H", 0.0, 0.3333, 0.2631], ["O", 0.1824, 0.389, 0.7673], ["Zr", 0.7318, 0.9789, 0.7887], ["Zr", 0.5901, 0.4344, 0.9257], ["Zr", 0.8526, 0.9913, 0.93], ["Si", 0.9751, 0.7585, 0.6729], ["Si", 0.3519, 0.4835, 0.7547], ["O", 0.6869, 0.8483, 0.9609], ["Si", 0.4047, 0.2408, 0.7809], ["O", 0.158, 0.8668, 0.9632], ["O", 0.242, 0.1636, 0.7927], ["O", 0.5158, 0.369, 0.6984], ["Zr", 0.3587, 0.7855, 0.6852], ["Zr", 0.6518, 0.1375, 0.937], ["O", 0.1532, 0.7822, 0.908], ["O", 0.712, 0.0286, 0.9097], ["O", 0.1851, 0.3579, 0.6476], ["O", 0.9455, 0.941, 0.851], ["O", 0.0302, 0.1879, 0.9101], ["N", 0.0366, 0.9333, 0.6811], ["O", 0.1691, 0.345, 0.9646], ["Zr", 0.0537, 0.0503, 0.717], ["O", 0.323, 0.1583, 0.9657], ["O", 0.2609, 0.1623, 0.7042], ["N", 0.8696, 0.3139, 0.7005], ["O", 0.5342, 0.8468, 0.709], ["N", 0.0726, 0.2452, 0.7], ["O", 0.3395, 0.9549, 0.7067], ["O", 0.6563, 0.8495, 0.8618], ["N", 0.0786, 0.7265, 0.8525], ["O", 0.4374, 0.971, 0.6513], ["Si", 0.6922, 0.8713, 0.7137], ["O", 0.7567, 0.2128, 0.8004], ["O", 0.7523, 0.832, 0.8104], ["Si", 0.1817, 0.0253, 0.95], ["O", 0.8389, 0.6673, 0.9637], ["O", 0.6637, 0.3294, 0.6489], ["Si", 0.7725, 0.8106, 0.8457], ["O", 0.5824, 0.2324, 0.9067], ["N", 0.3305, 0.2043, 0.6478], ["N", 0.2519, 0.487, 0.9061], ["O", 0.4979, 0.0025, 0.9638], ["O", 0.9293, 0.8646, 0.9103], ["O", 0.4376, 0.34, 0.8905], ["Zr", 0.7924, 0.4349, 0.6829], ["O", 0.1464, 0.297, 0.8462], ["Zr", 0.088, 0.4322, 0.7213], ["Zr", 0.2141, 0.6558, 0.8839], ["O", 0.5067, 0.0108, 0.8641], ["N", 0.2452, 0.1014, 0.8581], ["Zr", 0.3221, 0.3533, 0.6792], ["O", 0.8237, 0.0194, 0.6989], ["O", 0.6944, 0.3382, 0.8475], ["N", 0.8185, 0.6736, 0.6514], ["O", 0.6929, 0.7292, 0.6993], ["O", 0.0049, 0.7132, 0.7914], ["O", 0.9507, 0.1358, 0.7973], ["Si", 0.3117, 0.9889, 0.7414], ["O", 0.1309, 0.8037, 0.6505], ["O", 0.6583, 0.3311, 0.9617], ["Zr", 0.9728, 0.6503, 0.9345], ["O", 0.3259, 0.4787, 0.7186], ["O", 0.7455, 0.4568, 0.7925], ["Zr", 0.224, 0.2837, 0.8874], ["N", 0.4567, 0.4037, 0.7618], ["Zr", 0.2676, 0.0293, 0.6716], ["Si", 0.5092, 0.8585, 0.8694], ["Zr", 0.0035, 0.3535, 0.7945], ["Si", 0.5309, 0.3413, 0.733], ["Zr", 0.865, 0.5383, 0.8643], ["O", 0.3458, 0.6705, 0.9648], ["O", 0.209, 0.0654, 0.9154], ["Si", 0.0836, 0.6701, 0.8169], ["O", 0.3262, 0.8633, 0.7592], ["N", 0.5103, 0.5294, 0.652], ["Si", 0.903, 0.1895, 0.6852], ["O", 0.23, 0.682, 0.8026], ["O", 0.7475, 0.9059, 0.7486], ["O", 0.1479, 0.9632, 0.7446], ["O", 0.7094, 0.4274, 0.733], ["O", 0.4415, 0.7963, 0.9037], ["N", 0.9743, 0.4492, 0.7591], ["N", 0.0102, 0.5159, 0.9601], ["Zr", 0.0516, 0.3728, 0.9338], ["O", 0.5927, 0.61, 0.9116], ["O", 0.4053, 0.6498, 0.7664], ["Zr", 0.8817, 0.5678, 0.759], ["Zr", 0.091, 0.9083, 0.881], ["O", 0.0003, 0.496, 0.8952], ["Si", 0.3715, 0.7717, 0.7812], ["Zr", 0.4433, 0.6375, 0.93], ["O", 0.8575, 0.1614, 0.6498], ["Zr", 0.4751, 0.1832, 0.8668], ["O", 0.9345, 0.6479, 0.7014], ["O", 0.9633, 0.5009, 0.6502], ["O", 0.4933, 0.4932, 0.9621], ["O", 0.3354, 0.673, 0.6486], ["O", 0.5012, 0.2335, 0.8101], ["O", 0.9873, 0.4895, 0.8254], ["Si", 0.6817, 0.3082, 0.8106], ["O", 0.522, 0.8934, 0.7961], ["O", 0.3683, 0.7307, 0.8522], ["N", 0.8499, 0.1807, 0.9584], ["O", 0.1903, 0.6308, 0.7055], ["Si", 0.6624, 0.6792, 0.6638], ["N", 0.4442, 0.1664, 0.7505], ["O", 0.6704, 0.8248, 0.648], ["Zr", 0.106, 0.1168, 0.8261], ["O", 0.0302, 0.0182, 0.9638], ["O", 0.7737, 0.6629, 0.8539], ["O", 0.7931, 0.5324, 0.9071]]}, "structure_after_r2scan": {"lattice_angstrom": [[9.228, 5.328, 0.0], [-9.228, 5.328, 0.0], [0.0, 0.0, 44.75]], "sites_fractional": [["Si", 0.9912, 0.4972, 0.6143], ["Si", 0.1596, 0.8238, 0.612], ["Si", 0.9992, 0.0003, 0.6053], ["Si", 0.1676, 0.3393, 0.6126], ["Si", 0.3314, 0.6634, 0.6125], ["Si", 0.3334, 0.1736, 0.6113], ["Si", 0.4985, 0.5016, 0.614], ["Si", 0.6626, 0.8297, 0.6117], ["Si", 0.4876, 0.9927, 0.6153], ["Si", 0.6631, 0.3304, 0.6133], ["Si", 0.8255, 0.6617, 0.6119], ["Si", 0.8366, 0.167, 0.6142], ["C", 0.1624, 0.6618, 0.5989], ["C", 0.3257, 0.9974, 0.5993], ["C", 0.1636, 0.1687, 0.5976], ["C", 0.3335, 0.5005, 0.5977], ["C", 0.4974, 0.8334, 0.5991], ["C", 0.5009, 0.3358, 0.598], ["C", 0.664, 0.6659, 0.5975], ["C", 0.8306, 0.9986, 0.5986], ["C", 0.6628, 0.1603, 0.6011], ["C", 0.8286, 0.4981, 0.5981], ["C", 0.9964, 0.8302, 0.5986], ["C", 0.9975, 0.3339, 0.5993], ["Si", 0.166, 0.6652, 0.5565], ["Si", 0.3325, 0.9993, 0.5566], ["Si", 0.1664, 0.1676, 0.5553], ["Si", 0.3338, 0.5005, 0.5563], ["Si", 0.4994, 0.8334, 0.5567], ["Si", 0.501, 0.3346, 0.5564], ["Si", 0.6652, 0.6651, 0.556], ["Si", 0.8325, 1.0, 0.5555], ["Si", 0.6658, 0.1651, 0.5575], ["Si", 0.8318, 0.4991, 0.5564], ["Si", 0.9995, 0.8323, 0.5554], ["Si", 0.9995, 0.3342, 0.5569], ["C", 0.1667, 0.5, 0.5422], ["C", 0.3333, 0.8333, 0.5422], ["C", 0.1667, 1.0, 0.5422], ["C", 0.3333, 0.3333, 0.5422], ["C", 0.5, 0.6667, 0.5422], ["C", 0.5, 0.1667, 0.5422], ["C", 0.6667, 0.5, 0.5422], ["C", 0.8333, 0.8333, 0.5422], ["C", 0.6667, 1.0, 0.5422], ["C", 0.8333, 0.3333, 0.5422], ["C", 0.0, 0.6667, 0.5422], ["C", 0.0, 0.1667, 0.5422], ["Si", 0.1667, 0.5, 0.4999], ["Si", 0.3333, 0.8333, 0.4999], ["Si", 0.1667, 1.0, 0.4999], ["Si", 0.3333, 0.3333, 0.4999], ["Si", 0.5, 0.6667, 0.4999], ["Si", 0.5, 0.1667, 0.4999], ["Si", 0.6667, 0.5, 0.4999], ["Si", 0.8333, 0.8333, 0.4999], ["Si", 0.6667, 1.0, 0.4999], ["Si", 0.8333, 0.3333, 0.4999], ["Si", 0.0, 0.6667, 0.4999], ["Si", 0.0, 0.1667, 0.4999], ["C", 0.1667, 0.6667, 0.4858], ["C", 0.3333, 0.0, 0.4858], ["C", 0.1667, 0.1667, 0.4858], ["C", 0.3333, 0.5, 0.4858], ["C", 0.5, 0.8333, 0.4858], ["C", 0.5, 0.3333, 0.4858], ["C", 0.6667, 0.6667, 0.4858], ["C", 0.8333, 0.0, 0.4858], ["C", 0.6667, 0.1667, 0.4858], ["C", 0.8333, 0.5, 0.4858], ["C", 0.0, 0.8333, 0.4858], ["C", 0.0, 0.3333, 0.4858], ["Si", 0.1667, 0.6667, 0.4436], ["Si", 0.3333, 0.0, 0.4436], ["Si", 0.1667, 0.1667, 0.4436], ["Si", 0.3333, 0.5, 0.4436], ["Si", 0.5, 0.8333, 0.4436], ["Si", 0.5, 0.3333, 0.4436], ["Si", 0.6667, 0.6667, 0.4436], ["Si", 0.8333, 0.0, 0.4436], ["Si", 0.6667, 0.1667, 0.4436], ["Si", 0.8333, 0.5, 0.4436], ["Si", 0.0, 0.8333, 0.4436], ["Si", 0.0, 0.3333, 0.4436], ["C", 1.0, 0.5, 0.4296], ["C", 0.1667, 0.8333, 0.4296], ["C", 0.0, 0.0, 0.4296], ["C", 0.1667, 0.3333, 0.4296], ["C", 0.3333, 0.6667, 0.4296], ["C", 0.3333, 0.1667, 0.4296], ["C", 0.5, 0.5, 0.4296], ["C", 0.6667, 0.8333, 0.4296], ["C", 0.5, 1.0, 0.4296], ["C", 0.6667, 0.3333, 0.4296], ["C", 0.8333, 0.6667, 0.4296], ["C", 0.8333, 0.1667, 0.4296], ["Si", 1.0, 0.5, 0.3873], ["Si", 0.1667, 0.8333, 0.3873], ["Si", 0.0, 0.0, 0.3873], ["Si", 0.1667, 0.3333, 0.3873], ["Si", 0.3333, 0.6667, 0.3873], ["Si", 0.3333, 0.1667, 0.3873], ["Si", 0.5, 0.5, 0.3873], ["Si", 0.6667, 0.8333, 0.3873], ["Si", 0.5, 1.0, 0.3873], ["Si", 0.6667, 0.3333, 0.3873], ["Si", 0.8333, 0.6667, 0.3873], ["Si", 0.8333, 0.1667, 0.3873], ["C", 0.1667, 0.6667, 0.3732], ["C", 0.3333, 0.0, 0.3732], ["C", 0.1667, 0.1667, 0.3732], ["C", 0.3333, 0.5, 0.3732], ["C", 0.5, 0.8333, 0.3732], ["C", 0.5, 0.3333, 0.3732], ["C", 0.6667, 0.6667, 0.3732], ["C", 0.8333, 0.0, 0.3732], ["C", 0.6667, 0.1667, 0.3732], ["C", 0.8333, 0.5, 0.3732], ["C", 0.0, 0.8333, 0.3732], ["C", 0.0, 0.3333, 0.3732], ["H", 0.1667, 0.6667, 0.3493], ["H", 0.3333, 0.0, 0.3493], ["H", 0.1667, 0.1667, 0.3493], ["H", 0.3333, 0.5, 0.3493], ["H", 0.5, 0.8333, 0.3493], ["H", 0.5, 0.3333, 0.3493], ["H", 0.6667, 0.6667, 0.3493], ["H", 0.8333, 0.0, 0.3493], ["H", 0.6667, 0.1667, 0.3493], ["H", 0.8333, 0.5, 0.3493], ["H", 0.0, 0.8333, 0.3493], ["H", 0.0, 0.3333, 0.3493], ["Si", 0.0026, 0.502, 0.9986], ["Si", 0.1678, 0.8378, 0.001], ["Si", 0.005, 0.0037, 0.002], ["Si", 0.1697, 0.3369, 0.0009], ["Si", 0.3376, 0.6684, 0.0003], ["Si", 0.3361, 0.1685, 0.0024], ["Si", 0.4997, 0.4982, 0.9992], ["Si", 0.6716, 0.8352, 0.998], ["Si", 0.5009, 0.9987, 0.0004], ["Si", 0.6678, 0.3331, 0.9989], ["Si", 0.8335, 0.6657, 0.0004], ["Si", 0.8402, 0.1711, 0.9975], ["C", 0.1692, 0.6704, 0.013], ["C", 0.3353, 0.0006, 0.0148], ["C", 0.1696, 0.1697, 0.0152], ["C", 0.3364, 0.5013, 0.0144], ["C", 0.5049, 0.8348, 0.0137], ["C", 0.5029, 0.3346, 0.0138], ["C", 0.6667, 0.6667, 0.013], ["C", 0.8368, 0.0026, 0.0129], ["C", 0.67, 0.1676, 0.0129], ["C", 0.8342, 0.4993, 0.0135], ["C", 0.0001, 0.8342, 0.0146], ["C", 0.0021, 0.336, 0.0139], ["Si", 0.1668, 0.6672, 0.0558], ["Si", 0.3337, 0.9996, 0.0567], ["Si", 0.1669, 0.1674, 0.0569], ["Si", 0.3341, 0.5002, 0.0563], ["Si", 0.5014, 0.8334, 0.0559], ["Si", 0.5008, 0.3338, 0.0562], ["Si", 0.6661, 0.6666, 0.0557], ["Si", 0.8335, 0.0005, 0.0557], ["Si", 0.6679, 0.1671, 0.0556], ["Si", 0.8333, 0.4991, 0.0558], ["Si", 0.9996, 0.8331, 0.0566], ["Si", 0.9996, 0.3336, 0.0559], ["C", 0.1667, 0.5, 0.0702], ["C", 0.3333, 0.8333, 0.0702], ["C", 0.1667, 1.0, 0.0702], ["C", 0.3333, 0.3333, 0.0702], ["C", 0.5, 0.6667, 0.0702], ["C", 0.5, 0.1667, 0.0702], ["C", 0.6667, 0.5, 0.0702], ["C", 0.8333, 0.8333, 0.0702], ["C", 0.6667, 1.0, 0.0702], ["C", 0.8333, 0.3333, 0.0702], ["C", 0.0, 0.6667, 0.0702], ["C", 0.0, 0.1667, 0.0702], ["Si", 0.1667, 0.5, 0.1125], ["Si", 0.3333, 0.8333, 0.1125], ["Si", 0.1667, 1.0, 0.1125], ["Si", 0.3333, 0.3333, 0.1125], ["Si", 0.5, 0.6667, 0.1125], ["Si", 0.5, 0.1667, 0.1125], ["Si", 0.6667, 0.5, 0.1125], ["Si", 0.8333, 0.8333, 0.1125], ["Si", 0.6667, 1.0, 0.1125], ["Si", 0.8333, 0.3333, 0.1125], ["Si", 0.0, 0.6667, 0.1125], ["Si", 0.0, 0.1667, 0.1125], ["C", 0.1667, 0.6667, 0.1266], ["C", 0.3333, 0.0, 0.1266], ["C", 0.1667, 0.1667, 0.1266], ["C", 0.3333, 0.5, 0.1266], ["C", 0.5, 0.8333, 0.1266], ["C", 0.5, 0.3333, 0.1266], ["C", 0.6667, 0.6667, 0.1266], ["C", 0.8333, 0.0, 0.1266], ["C", 0.6667, 0.1667, 0.1266], ["C", 0.8333, 0.5, 0.1266], ["C", 0.0, 0.8333, 0.1266], ["C", 0.0, 0.3333, 0.1266], ["Si", 0.1667, 0.6667, 0.1688], ["Si", 0.3333, 0.0, 0.1688], ["Si", 0.1667, 0.1667, 0.1688], ["Si", 0.3333, 0.5, 0.1688], ["Si", 0.5, 0.8333, 0.1688], ["Si", 0.5, 0.3333, 0.1688], ["Si", 0.6667, 0.6667, 0.1688], ["Si", 0.8333, 0.0, 0.1688], ["Si", 0.6667, 0.1667, 0.1688], ["Si", 0.8333, 0.5, 0.1688], ["Si", 0.0, 0.8333, 0.1688], ["Si", 0.0, 0.3333, 0.1688], ["C", 1.0, 0.5, 0.1827], ["C", 0.1667, 0.8333, 0.1827], ["C", 0.0, 0.0, 0.1827], ["C", 0.1667, 0.3333, 0.1827], ["C", 0.3333, 0.6667, 0.1827], ["C", 0.3333, 0.1667, 0.1827], ["C", 0.5, 0.5, 0.1827], ["C", 0.6667, 0.8333, 0.1827], ["C", 0.5, 1.0, 0.1827], ["C", 0.6667, 0.3333, 0.1827], ["C", 0.8333, 0.6667, 0.1827], ["C", 0.8333, 0.1667, 0.1827], ["Si", 1.0, 0.5, 0.2251], ["Si", 0.1667, 0.8333, 0.2251], ["Si", 0.0, 0.0, 0.2251], ["Si", 0.1667, 0.3333, 0.2251], ["Si", 0.3333, 0.6667, 0.2251], ["Si", 0.3333, 0.1667, 0.2251], ["Si", 0.5, 0.5, 0.2251], ["Si", 0.6667, 0.8333, 0.2251], ["Si", 0.5, 1.0, 0.2251], ["Si", 0.6667, 0.3333, 0.2251], ["Si", 0.8333, 0.6667, 0.2251], ["Si", 0.8333, 0.1667, 0.2251], ["C", 0.1667, 0.6667, 0.2392], ["C", 0.3333, 0.0, 0.2392], ["C", 0.1667, 0.1667, 0.2392], ["C", 0.3333, 0.5, 0.2392], ["C", 0.5, 0.8333, 0.2392], ["C", 0.5, 0.3333, 0.2392], ["C", 0.6667, 0.6667, 0.2392], ["C", 0.8333, 0.0, 0.2392], ["C", 0.6667, 0.1667, 0.2392], ["C", 0.8333, 0.5, 0.2392], ["C", 0.0, 0.8333, 0.2392], ["C", 0.0, 0.3333, 0.2392], ["H", 0.1667, 0.6667, 0.2631], ["H", 0.3333, 0.0, 0.2631], ["H", 0.1667, 0.1667, 0.2631], ["H", 0.3333, 0.5, 0.2631], ["H", 0.5, 0.8333, 0.2631], ["H", 0.5, 0.3333, 0.2631], ["H", 0.6667, 0.6667, 0.2631], ["H", 0.8333, 0.0, 0.2631], ["H", 0.6667, 0.1667, 0.2631], ["H", 0.8333, 0.5, 0.2631], ["H", 0.0, 0.8333, 0.2631], ["H", 0.0, 0.3333, 0.2631], ["O", 0.1936, 0.3805, 0.7681], ["Zr", 0.7404, 0.9688, 0.7889], ["Zr", 0.5942, 0.4244, 0.9254], ["Zr", 0.8541, 0.9815, 0.9302], ["Si", 0.9775, 0.7546, 0.6726], ["Si", 0.3622, 0.4754, 0.7553], ["O", 0.6878, 0.8419, 0.9611], ["Si", 0.4149, 0.2319, 0.7811], ["O", 0.1575, 0.8622, 0.9632], ["O", 0.253, 0.1561, 0.7931], ["O", 0.5195, 0.3635, 0.699], ["Zr", 0.3662, 0.7794, 0.6854], ["Zr", 0.6522, 0.1274, 0.9372], ["O", 0.1574, 0.771, 0.9082], ["O", 0.7131, 0.0181, 0.9101], ["O", 0.187, 0.3511, 0.648], ["O", 0.9507, 0.9282, 0.8515], ["O", 0.0289, 0.1777, 0.9105], ["N", 0.0413, 0.9284, 0.6816], ["O", 0.1693, 0.3403, 0.9647], ["Zr", 0.0627, 0.0435, 0.718], ["O", 0.321, 0.1536, 0.9657], ["O", 0.2684, 0.1532, 0.7045], ["N", 0.8835, 0.313, 0.7003], ["O", 0.5408, 0.8408, 0.7098], ["N", 0.0805, 0.2368, 0.7004], ["O", 0.344, 0.9456, 0.7068], ["O", 0.6624, 0.8355, 0.8626], ["N", 0.0836, 0.7109, 0.853], ["O", 0.4397, 0.9667, 0.6513], ["Si", 0.6999, 0.8661, 0.7139], ["O", 0.7648, 0.1991, 0.8009], ["O", 0.7577, 0.8204, 0.8108], ["Si", 0.1805, 0.02, 0.9501], ["O", 0.8404, 0.6631, 0.964], ["O", 0.6675, 0.326, 0.6493], ["Si", 0.7784, 0.7971, 0.846], ["O", 0.5921, 0.2256, 0.9059], ["N", 0.3312, 0.1955, 0.6481], ["N", 0.2549, 0.4731, 0.9068], ["O", 0.4968, 0.997, 0.9639], ["O", 0.9344, 0.8532, 0.9115], ["O", 0.4375, 0.3232, 0.8909], ["Zr", 0.8027, 0.4302, 0.6827], ["O", 0.1512, 0.281, 0.8467], ["Zr", 0.0999, 0.4261, 0.722], ["Zr", 0.2187, 0.6442, 0.8844], ["O", 0.5118, 0.9972, 0.8646], ["N", 0.2494, 0.0821, 0.858], ["Zr", 0.3262, 0.3453, 0.6792], ["O", 0.828, 0.0153, 0.699], ["O", 0.7032, 0.3246, 0.8475], ["N", 0.8215, 0.6725, 0.651], ["O", 0.6985, 0.7239, 0.6991], ["O", 0.0118, 0.6998, 0.7918], ["O", 0.9601, 0.1236, 0.7972], ["Si", 0.3207, 0.9805, 0.7417], ["O", 0.1325, 0.8019, 0.6499], ["O", 0.6574, 0.3242, 0.9618], ["Zr", 0.9749, 0.6478, 0.9353], ["O", 0.3331, 0.47, 0.7193], ["O", 0.7517, 0.4419, 0.7926], ["Zr", 0.2246, 0.2714, 0.8882], ["N", 0.4666, 0.3955, 0.7624], ["Zr", 0.2721, 0.0214, 0.6717], ["Si", 0.515, 0.8447, 0.8701], ["Zr", 0.0145, 0.3415, 0.795], ["Si", 0.5386, 0.3337, 0.7331], ["Zr", 0.8709, 0.5229, 0.8647], ["O", 0.3471, 0.6659, 0.9644], ["O", 0.2071, 0.0573, 0.9155], ["Si", 0.0917, 0.6578, 0.8172], ["O", 0.3369, 0.8562, 0.7596], ["N", 0.512, 0.5243, 0.6522], ["Si", 0.9121, 0.1847, 0.6852], ["O", 0.2391, 0.6724, 0.8027], ["O", 0.7576, 0.8963, 0.7485], ["O", 0.157, 0.9551, 0.7452], ["O", 0.7174, 0.4185, 0.7326], ["O", 0.4454, 0.7833, 0.9042], ["N", 0.9815, 0.435, 0.7595], ["N", 0.0089, 0.5093, 0.96], ["Zr", 0.0493, 0.3638, 0.934], ["O", 0.5942, 0.5978, 0.9111], ["O", 0.4155, 0.642, 0.7667], ["Zr", 0.8885, 0.5538, 0.7596], ["Zr", 0.0948, 0.8952, 0.8811], ["O", 0.0048, 0.4802, 0.8951], ["Si", 0.3813, 0.7635, 0.7816], ["Zr", 0.4464, 0.6252, 0.931], ["O", 0.8619, 0.1564, 0.6499], ["Zr", 0.481, 0.1698, 0.8664], ["O", 0.9407, 0.6425, 0.7004], ["O", 0.9677, 0.4994, 0.6498], ["O", 0.4953, 0.4877, 0.9622], ["O", 0.3354, 0.6682, 0.6486], ["O", 0.509, 0.2191, 0.8104], ["O", 0.996, 0.4771, 0.8254], ["Si", 0.6896, 0.2939, 0.8107], ["O", 0.5308, 0.8839, 0.797], ["O", 0.3741, 0.7158, 0.8529], ["N", 0.8497, 0.1739, 0.9584], ["O", 0.1987, 0.6249, 0.7062], ["Si", 0.6648, 0.6743, 0.6636], ["N", 0.4537, 0.1582, 0.7505], ["O", 0.6694, 0.8191, 0.6482], ["Zr", 0.1144, 0.1031, 0.8261], ["O", 0.03, 0.0138, 0.9641], ["O", 0.7798, 0.6493, 0.8539], ["O", 0.7996, 0.523, 0.9075]]}, "definitions": "The barrier for holes is the channel's valence edge less the insulator's, and that for electrons is the insulator's conduction edge less the channel's. By our own rule, the glass's valence edge passes over one filled level for every 20 anions, which in oxides usually puts it 0.2 to 0.7 eV under the highest, and with nitrogen can put it further. Its conduction edge passes over up to as many empty levels that are spread over fewer than ten atoms.", "run_times": ["r²SCAN and HSE06 on the channel's crystal (8 atoms): 8 s on 16 vCPUs (Intel Xeon).", "melt, quench and vibrations of the glass with PET-MAD, 6 runs (107 atoms): 1,816 to 1,917 s each on 4 vCPUs (AMD EPYC).", "r²SCAN relaxation of the glass in the DFT code, 6 runs (107 atoms): 194 to 818 s each on 16 vCPUs (Intel Xeon).", "levels of the glass in the DFT code, once with HSE06 and twice with dielectric-dependent PBE0, 6 runs (107 atoms): 293 to 1,226 s each on 16 vCPUs (Intel Xeon).", "melt and quench of the insulator on the channel with PET-MAD, 10 runs (278 atoms): 1,260 to 1,897 s each on 16 vCPUs (AMD EPYC).", "r²SCAN relaxation of the stack in the DFT code, 10 runs (374 atoms): 201 to 649 s each on 16 vCPUs (Intel Xeon)."]}